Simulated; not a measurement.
{"formula": "Y3Mg7Ru", "space_group": "P6_3/mmc", "property": "relaxed structure and formation energy", "method": {"name": "r²SCAN", "program": "dft", "known_error": "On alloys and other crystals with few anions or none in our tests, it missed measured formation enthalpies by 0.05 eV per atom and volumes by 1.5% on average. Its competing phases and elements may have used one too. Put on one zero, their energies agreed within 0.13 meV per atom in nine of ten, but about one magnetic run in fifty ended in another state."}, "notes": ["A learned potential took the relaxation's first steps, and DFT finished it. No distortion of lower symmetry was looked for, except any that an order of spins or orbitals brings, so the crystal may be unstable against one.", "The hull is built from a list of measured and predicted phases of these elements, in the same method. Most of those were relaxed by a learned potential and then loosely by DFT, which in a few left the potential's cell as it was.", "In our tests the cohesive energies of 22 transition metals missed by 0.4 eV per atom on average, and a compound carries its elements' errors in proportion.", "The states at the Fermi level are averaged over about 0.1 eV.", "A label such as Mg1 counts that element's sites, in the structure's order.", "Our list of phases has no other structure of this formula, so none was compared."], "values": {"formation_energy_eV_per_atom": -0.162, "energy_above_hull_meV_per_atom": 0, "cohesive_energy_eV_per_atom": 2.95, "band_gap_eV": 0.0, "states_at_fermi_level_per_eV_per_atom": 0.55, "unenhanced_sommerfeld_coefficient_mJ_per_K2_per_mol_of_atoms": 1.29, "density_g_per_cm3": 3.27, "volume_Å3_per_atom": 24.8, "magnetic_order": "none", "dimensions_of_bonding": 3, "is_polar": false, "nearest_neighbours_Å": {"Y–Ru": 2.74, "Mg–Mg": 2.99}, "neighbours": {"Y": "2 Ru at 2.74 Å (67° apart) and 9 Mg (4 at 3.48, 1 at 3.60 and 4 at 3.65 Å)", "Mg1": "12 Mg (6 at 3.31 and 6 at 3.57 Å) and 3 Y at 3.60 Å", "Mg2": "8 Mg (4 at 2.99, 2 at 3.03 and 2 at 3.31 Å) and 4 Y at 3.65 Å [icosahedron]", "Mg3": "8 Mg (4 at 2.99, 2 at 3.27 and 2 at 3.57 Å) and 4 Y at 3.48 Å [icosahedron]", "Ru": "6 Y at 2.74 Å and 2 Ru at 3.03 Å"}, "shortest_distances_of_other_pairs_Å": {"Y–Y": 3.79}, "lowest_mixture_of_other_formulas": [{"formula": "Y6Mg23Ru", "space_group": "Fm-3m", "share_of_atoms": 0.682, "formation_energy_eV_per_atom": -0.113, "structure_is_by_analogy": true}, {"formula": "Y2Mg2Ru", "space_group": "I4/mmm", "share_of_atoms": 0.227, "formation_energy_eV_per_atom": -0.246, "structure_is_by_analogy": true}, {"formula": "Y2MgRu", "space_group": "P4/mmm", "share_of_atoms": 0.091, "formation_energy_eV_per_atom": -0.285, "structure_is_by_analogy": true}], "energy_above_that_mixture_meV_per_atom": -3}, "structure": {"cell": {"a": 10.2, "c": 6.056}, "sites": [["Y", "6h", 0.1294, 0.2588, 0.25], ["Mg", "2c", "1/3", "2/3", 0.25], ["Mg", "6g", 0.5, 0, 0], ["Mg", "6h", 0.7736, 0.5472, 0.25], ["Ru", "2a", 0, 0, 0]], "relaxed_in": "r²SCAN", "before_relaxation": {"source": "a calculated one from the Materials Cloud three-dimensional crystals database, as copied in the data set Massive Atomic Diversity", "space_group": "P6_3/mmc", "cell": {"a": 10.124, "c": 5.995}, "sites": [["Y", "6h", 0.1292, 0.2584, 0.25], ["Mg", "2c", "1/3", "2/3", 0.25], ["Mg", "6g", 0.5, 0, 0], ["Mg", "6h", 0.7756, 0.5512, 0.25], ["Ru", "2a", 0, 0, 0]]}}, "notes_on_the_results": {"notes": ["The formation energy is relative to hcp Y (ferromagnetic in r²SCAN, unlike the real metal; the moments lower it by about 40 meV per atom), hcp Mg and hcp Ru.", "No lower state came from starting with parallel spins."]}, "run_times": {"relaxation_and_ground_state": ["The learned potential PET-MAD, first guess at the structure, which DFT may not use (22 atoms): 12 s on 4 vCPUs (AMD EPYC).", "r²SCAN single point, 2 runs (22 atoms): 19 s (96 k-points, light settings) and 34 s (36 k-points, spin-polarised) on 4 vCPUs (AMD EPYC).", "r²SCAN single point, 3 runs (22 atoms): from 10 s to 13 s (both of those: 96 k-points, spin-polarised, light settings) on 16 vCPUs (AMD EPYC), summing to 34 s.", "r²SCAN relaxation (22 atoms, 96 k-points, 5 steps): 17 s on 16 vCPUs (AMD EPYC).", "r²SCAN single point with band energies (22 atoms, 112 k-points, bands at 72 k-points): 16 s on 16 vCPUs (AMD EPYC).", "Together these used 22 vCPU-minutes."]}}